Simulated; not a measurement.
{"series": "The residual resistivity of amorphous Ir–Ta–N with about 10 at.% N", "what_changes": "the share of Ta, in place of Ir", "about": "These values are gathered from the members' own records, and the series may have further members that aren't given here. A pair of members is compared in the methods that have both. The methods disagree on it if two put it in opposite orders, each by more than any stated margin, and it's otherwise too close to tell if one is within that margin. Signs are counted likewise. A percentage is null where the mean size is within the margin. Agreement between methods doesn't show that they're right.", "quantities": [{"quantity": "the residual resistivity, in µΩ·cm", "methods_and_checks": ["The Kubo–Greenwood formula on plane-wave DFT in VASP, with our own extrapolation from an added scattering rate η to none, in three glasses of about 140 atoms that a learned potential quenched, with their atoms at rest after relaxations by a learned potential and then PBEsol. The cells' scatter leaves a value unsure by several per cent or more, in all the methods alike, so close members' order is unsure. We haven't tested the size of the glass's cell, or the speed of its quench. This method missed its lab check on glasses. r²SCAN (or PBEsol, for one with moments) was off by a factor of 1.5 on average, where our limit for passing is 1.35, against the measured resistivities of 14 amorphous alloys of transition metals with Si, Al or N. It was too low for 12 of them, and sevenfold too low for the richest in Si. It also put two of Ti with Si in the wrong order, among three pairs that differ only in composition. All were of two elements, only one had N, and none had Cu, Ru, Rh, Ir, B, C, O or two transition metals."], "members": [{"member": "17.9 at.% Ta", "r²SCAN": 134.0, "PBEsol": 129.0, "LDA": 128.0}, {"member": "35.7 at.% Ta", "r²SCAN": 201.0, "PBEsol": 190.0, "LDA": 186.0}, {"member": "54.3 at.% Ta", "note": "A relaxation stopped early, with forces of up to 0.09 eV/Å and pressures of up to 0.1 GPa.", "r²SCAN": 193.0, "PBEsol": 179.0, "LDA": 174.0}], "agreement": {"margin": 10.0, "all methods": {"on_each_member's_sign": {"agree": 3, "disagree": 0}, "on_each_pair's_order": {"agree": 2, "disagree": 0, "too_close_to_tell": 1}}, "PBEsol against r²SCAN": {"on_each_member's_sign": {"agree": 3, "disagree": 0}, "on_each_pair's_order": {"agree": 2, "disagree": 0, "too_close_to_tell": 1}, "mean_difference": -10.0, "mean_absolute_difference_as_percent_of_the_mean_size": 5.7, "mean_absolute_difference_in_changes_between_members_as_percent_of_their_mean_size": 13.4}, "LDA against r²SCAN": {"on_each_member's_sign": {"agree": 3, "disagree": 0}, "on_each_pair's_order": {"agree": 2, "disagree": 0, "too_close_to_tell": 1}, "mean_difference": -13.3, "mean_absolute_difference_as_percent_of_the_mean_size": 7.6, "mean_absolute_difference_in_changes_between_members_as_percent_of_their_mean_size": 19.4}}}]}